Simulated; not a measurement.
{"formula": "La2MoO6", "space_group": "I4_1/acd", "property": "vacancy", "of": {"defect": "O vacancy", "charge": 0}, "method": {"name": "r²SCAN supercell, relaxed in a fixed cell", "program": "dft", "known_error": "In 25 pure metals the vacancy's energy was 0.3 eV from the measured one on average and up to 1.1 eV off, and O's in twelve oxides 0.8 eV and up to 1.9; no alloy or metallic compound was checked, and of magnetic compounds only two oxides, whose O vacancies were 0.3 and 0.9 eV too high."}, "notes": ["Only the neutral defect was calculated, though in a crystal with a gap a charged one may cost less.", "An element's sites are numbered in the order in which the structure lists them.", "The remaining notes are on the crystal's structure and ground state.", "In a wide-gap oxide of Ti, V, Nb, Ta, Mo or W, the gap in r²SCAN is typically 0 to 15% below the measured edge of absorption, by our tests."], "caution": "Some of these results are doubtful; see the notes after them.", "structure": {"origin_choice": 2, "cell": {"a": 5.8, "c": 32.116}, "sites": [["La", "16d", 0, 0.25, 0.0385], ["Mo", "8a", 0, 0.25, 0.375], ["O", "16e", 0.2439, 0, 0.25], ["O", "32g", 0.1667, 0.0816, 0.8398]], "relaxed_in": "r²SCAN", "starting_structure": "a calculated one from the Materials Project"}, "values": {"formation_energy_with_its_atom_put_in_its_element_eV": null, "element_as": null, "change_of_net_moment_muB": null}, "ground_state": {"method": "r²SCAN", "program": "dft", "energy_above_hull_meV_per_atom": 0, "magnetic_order": "none"}, "notes_on_the_results": {"notes": ["Its energy isn't settled. Of the 109 atoms over 5.0 Å away, it moves 1 by more than the 0.5 Å that is allowed. The largest such move is O's 0.64 Å, so the supercell may be too small for it, or the crystal unstable. In a supercell of 144 atoms that repeats every 11.6 Å, the calculation gave 4.81 eV for the vacancy on O2, against O₂ molecules. A lone vacancy's energy in this crystal may be very different, so nothing here counts as a value. A learned potential (PET-OMat) gave DFT its first guess."]}, "run_times": {"this_property": ["Choice of a supercell: 2 s on 16 vCPUs (AMD EPYC).", "The learned potential PET-OMat, relaxations of a supercell with a vacancy (143 atoms, 2 defect positions): 2.6 min on 16 vCPUs (AMD EPYC).", "r²SCAN relaxation in a fixed cell, 9 runs (4 k-points): from 89 s (143 atoms, 8 steps) to 18 min (143 atoms, spin-polarised, 20 steps) on 16 vCPUs (AMD EPYC), summing to 57 min.", "r²SCAN single point, 17 runs (143 atoms, spin-polarised): from 2.0 min (4 k-points) to 5.2 min (12 k-points) on 16 vCPUs, summing to 47 min.", "r²SCAN single point, 2 runs (36 atoms): 18 s (16 k-points) and 44 s (48 k-points) on 4 vCPUs (AMD EPYC).", "Together these used 28 vCPU-hours.", "Its runs, timed or not, include those on the perfect crystal, but not any shared ones behind its element's energy."]}}